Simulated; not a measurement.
{"formula": "Mg3MnN3", "space_group": "Cmcm", "property": "relaxed structure and formation energy", "method": {"name": "r²SCAN", "program": "dft", "known_error": "On compounds other than oxides and halides in our tests, it missed measured formation enthalpies by 0.06 eV per atom and volumes by 1.6% on average. Its competing phases and elements may have used any of our builds. Put on one zero, their energies agreed within 0.13 meV per atom in nine of ten, but about one magnetic run in fifty ended in another state."}, "notes": ["A learned potential took the relaxation's first steps, and DFT finished it. No distortion of lower symmetry was looked for, except any that an order of spins or orbitals brings, so the crystal may be unstable against one.", "The hull is built from a list of measured and predicted phases of these elements, in the same method. Most of those were relaxed by a learned potential and then loosely by DFT, which in a few left the potential's cell as it was.", "In our tests the cohesive energies of 22 transition metals missed by 0.4 eV per atom on average, and a compound carries its elements' errors in proportion.", "A label such as Mg1 counts that element's sites, in the structure's order.", "The formation energy is relative to hcp Mg, antiferromagnetic δ-Mn (lower in r²SCAN than its usual form) and N₂ molecules.", "r²SCAN can choose the wrong magnetic order, or give one to a crystal that really has none."], "caution": "Some of these results are doubtful; see the notes after them.", "values": {"formation_energy_eV_per_atom": -0.78, "energy_above_hull_meV_per_atom": 83, "cohesive_energy_eV_per_atom": 4.03, "band_gap_eV": 0.98, "gap_is_direct": false, "least_direct_gap_eV": 1.08, "density_g_per_cm3": 3.5, "volume_Å3_per_atom": 11.52, "magnetic_order": "antiferromagnetic", "kind_of_order_is_decided_in_this_method": true, "net_moment_μB_per_formula_unit": 0.0, "dimensions_of_bonding": 3, "is_polar": false, "nearest_neighbours_Å": {"Mn–N": 1.76, "Mg–N": 2.16}, "neighbours": {"Mg1": "5 N (3 at 2.16 and 2 at 2.30 Å) [MgN₅ square pyramid]", "Mg2": "5 N (4 at 2.16 to 2.19 and 1 at 2.69 Å) [distorted MgN₅ square pyramid]", "Mn": "3 N (2 at 1.76 and 1 at 1.78 Å) [MnN₃ trigonal plane]", "N1": "1 Mn at 1.78 Å and 5 Mg at 2.16 Å", "N2": "1 Mn at 1.76 Å and 5 Mg (4 at 2.17 to 2.30 and 1 at 2.69 Å)"}, "shortest_distances_of_other_pairs_Å": {"Mg–Mn": 2.85, "Mg–Mg": 2.97}, "lowest_mixture_of_other_formulas": [{"formula": "Mg3N2", "space_group": "Ia-3", "share_of_atoms": 0.536, "formation_energy_eV_per_atom": -0.922, "structure_is_from": "the Materials Project"}, {"formula": "MgMnN2", "space_group": "R-3m", "share_of_atoms": 0.286, "formation_energy_eV_per_atom": -0.854, "structure_is_from": "the Materials Project"}, {"formula": "MgMn2N2", "space_group": "R-3m", "share_of_atoms": 0.179, "formation_energy_eV_per_atom": -0.703, "structure_is_from": "our own calculations"}], "energy_above_that_mixture_meV_per_atom": 83}, "structure": {"cell": {"a": 7.752, "b": 9.628, "c": 4.32}, "sites": [["Mg", "4c", 0, 0.1055, 0.25], ["Mg", "8g", 0.2221, 0.3899, 0.25], ["Mn", "4c", 0, 0.6962, 0.25], ["N", "4c", 0, 0.8815, 0.25], ["N", "8g", 0.204, 0.617, 0.25]], "relaxed_in": "r²SCAN", "before_relaxation": {"source": "a guess, made by putting other elements into another crystal's structure, and relaxing or resizing it with learned potentials", "space_group": "Cmcm", "cell": {"a": 7.82, "b": 9.447, "c": 4.342}, "sites": [["Mg", "4c", 0, 0.1076, 0.25], ["Mg", "8g", 0.2242, 0.3871, 0.25], ["Mn", "4c", 0, 0.6938, 0.25], ["N", "4c", 0, 0.882, 0.25], ["N", "8g", 0.2068, 0.6186, 0.25]]}}, "notes_on_the_results": {"notes": ["Through its 5 N, Mg1 shares edges with 8 Mg, and corners with 4 Mg (Mg–N–Mg 80 to 173°) and 5 Mn. Through its 5 N, Mg2 shares edges with 7 Mg and 1 Mn, and corners with 6 Mg (Mg–N–Mg 80 to 176°) and 3 Mn. Through its 3 N, Mn shares edges with 2 Mg, and corners with 11 Mg.", "Learned potentials relaxed some other structures of this formula and put them higher, and DFT didn't calculate them, so one may still be lower. The nearest is in space group P6_3/m, and is estimated to lie about 40 meV per atom higher.", "The relaxed crystal is itself among the listed phases, one built by analogy with a form of Ca₃MnN₃.", "The band gap is indirect, from a point near k = (0.58, 0.01, 0.5) to the zone-boundary point k = (0.5, 0.5, 0). The least direct gap lies at the zone-boundary point k = (0, 0, 0.5). Here k is in the reciprocal axes of the conventional cell.", "Without a U, the gap in r²SCAN of a compound with moments on an open d shell can be several times too narrow."]}, "run_times": {"relaxation_and_ground_state": ["The learned potential PET-OMat, first guess at the structure, which DFT may not use (14 atoms): 11 s on 4 vCPUs (AMD EPYC).", "r²SCAN single point, 6 runs (14 atoms): from 7 s (120 k-points, light settings) to 22 s (120 k-points, spin-polarised, light settings) on 4 vCPUs (AMD EPYC), summing to 86 s.", "r²SCAN single point, 10 runs (spin-polarised): from 7 s (28 atoms, 60 k-points, light settings) to 16 s (14 atoms, 240 k-points) on 16 vCPUs (AMD EPYC), summing to 1.8 min.", "r²SCAN relaxation, 2 runs (14 atoms, 120 k-points, spin-polarised): 12 s (6 steps) and 12 s (4 steps) on 16 vCPUs (AMD EPYC).", "r²SCAN single point with band energies, 3 runs (14 atoms, 240 k-points, spin-polarised): from 15 s (bands at 50 k-points) to 23 s (bands at 88 k-points) on 16 vCPUs (AMD EPYC), summing to 54 s.", "Together these used 56 vCPU-minutes."]}}